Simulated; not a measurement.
{"formula": "Ba4SnAs4", "space_group": "P4_2/nmc", "property": "effective masses", "method": {"name": "r²SCAN+rVV10 without spin–orbit coupling or phonons, as the bare bands' conductivity masses, averaged over each edge's carriers at 300 K", "program": "The DFT code and BoltzTraP2 26.3.1", "known_error": "In our tests against HSE06 with spin–orbit coupling, r²SCAN's mean masses were 8% off for the electrons of 12 semiconductors and 13% off for the holes of nine, which were mostly too light."}, "notes": ["A carrier's mass is the harmonic mean over directions.", "The distance to the next band is the least at one k-point, among the states within 0.1 eV of the edge.", "Spin–orbit coupling on its heavy atoms can change the masses markedly.", "Spin–orbit coupling splits a degenerate valence top, and can make the holes' density-of-states mass lighter."], "caution": "The crystal's structure or ground state is in some doubt; see the notes after the results.", "structure": {"origin_choice": 2, "cell": {"a": 9.484, "c": 7.001}, "sites": [["Ba", "8g", 0.25, 0.0196, 0.571], ["Sn", "2a", 0.75, 0.25, 0.75], ["As", "8g", 0.25, 0.5197, 0.041]], "relaxed_in": "r²SCAN+rVV10", "starting_structure": "a calculated one from the Alexandria database"}, "values": {"electron_mass_mₑ": 0.73, "electron_masses_by_direction_mₑ": {"in the ab plane": 0.55, "along c": 2.3}, "electron_density_of_states_mass_mₑ": 1.2, "effective_density_of_conduction_states_at_300_K_per_cm3": 3.2e+19, "conduction_bottom_at": "Γ", "distance_to_the_next_conduction_band_eV": 0.4, "hole_mass_mₑ": 0.98, "hole_masses_by_direction_mₑ": {"in the ab plane": 0.7, "along c": 4.7}, "hole_density_of_states_mass_mₑ": 2.0, "effective_density_of_valence_states_at_300_K_per_cm3": 7e+19, "valence_top_at": "Γ", "distance_to_the_next_valence_band_eV": 0.0}, "ground_state": {"method": "r²SCAN+rVV10", "program": "dft", "energy_above_hull_meV_per_atom": 24, "magnetic_order": "none"}, "notes_on_the_results": {"notes": ["Two bands meet at the valence top.", "The remaining notes are on the crystal's structure and ground state.", "The crystal lies 24 meV per atom above another structure of this formula, one built by analogy with a form of Ba₄GeAs₄, in space group P-43n.", "In r²SCAN+rVV10, a gap as narrow as this crystal's is often half the real one, or less."]}, "run_times": {"this_property": ["r²SCAN+rVV10 single point with band energies, 6 runs (18 atoms, 54 k-points): from 18 s (bands at 18 k-points) to 74 s (bands at 320 k-points) on 16 vCPUs (AMD EPYC), summing to 4.3 min.", "r²SCAN+rVV10 single point with band energies (18 atoms, 54 k-points, bands at 1 k-point): 26 s on 4 vCPUs (AMD EPYC).", "BoltzTraP2, band interpolation and Boltzmann transport (18 atoms, 9 bands, 388 irreducible k-points): 6 s on 4 vCPUs (Intel Xeon).", "Together these used 71 vCPU-minutes."]}}